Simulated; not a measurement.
{"formula": "Sr3LaIn2", "space_group": "Pmc2_1", "property": "magnetic ground state among collinear orders", "method": {"name": "r²SCAN", "program": "dft", "known_error": "On metals with no moment on V to Ni or in an f shell in our tests, it told rightly whether a magnet has a net moment or is an antiferromagnet in 4 of 7, gave moments to 7 of 18 that have no magnetic order, and made weak magnets' moments several times too large. Its competing phases and elements may have used any of our builds. Put on one zero, their energies agreed within 0.13 meV per atom in nine of ten, but about one magnetic run in fifty ended in another state."}, "notes": ["This is the lowest state found from two collinear starts."], "caution": "Some of these results are doubtful; see the notes after them.", "structure": {"cell": {"a": 5.582, "b": 10.442, "c": 7.682}, "sites": [["Sr", "2a", 0, 0.0586, 0], ["Sr", "2a", 0, 0.321, 0.3558], ["Sr", "2b", 0.5, 0.1772, 0.6978], ["La", "2b", 0.5, 0.4434, 0.0509], ["In", "2a", 0, 0.363, 0.8053], ["In", "2b", 0.5, 0.1519, 0.2458]], "relaxed_in": "r²SCAN", "starting_structure": "a calculated one from the Alexandria database"}, "values": {"magnetic_order": "ferromagnetic", "kind_of_order_is_decided_in_this_method": false, "net_moment_μB_per_formula_unit": 0.22, "magnetisation_T": 0.012, "spin_polarisation_at_fermi_level_percent": -7}, "ground_state": {"method": "r²SCAN", "program": "dft", "energy_above_hull_meV_per_atom": 45}, "notes_on_the_results": {"notes": ["The polarisation is averaged over about 0.1 eV, and is negative since it favours the minority spin.", "The magnetic order is undecided, since no order with opposed spins was tried. The values are for parallel spins. The moment lies between the atoms. DFT often gives a metal weak moments that the real one lacks, so this one's may not be real."]}}